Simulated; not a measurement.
{"formula": "K3Cu2PuCl9", "space_group": "C2/m", "property": "magnetic ground state among collinear orders", "method": {"name": "r²SCAN+U+rVV10 (U = 3 eV on Cu)", "program": "dft", "known_error": "It can choose the wrong order, or give one to a crystal that really has none, and on three antiferromagnets of divalent Cu in our tests, r²SCAN with a U made the strongest coupling 1.3 to 1.9 times the measured one."}, "notes": ["The moments are spins alone, and a site's is that within a sphere whose radius is about 0.4 of its atom's shortest bond.", "A label such as Cl2 counts that element's sites, in the structure's order.", "The values with spin–orbit coupling rest on a further run, with no atom moved and the spins started along c. All the others leave it out. A small change in an actinide's spin doesn't show that the coupling matters little.", "The polarisation is averaged over about 0.1 eV.", "A partly filled 5f shell has several states in r²SCAN, and a calculation can end in one that is up to 0.1 eV per atom above the lowest, with another gap and another ranking of the magnetic orders. An order of the 5f electrons can distort a crystal far more here than it really does: in our tests it strained a cubic one by 3.5%.", "The moments on plutonium are the spins alone, without the orbital moment, which opposes the spin and is usually as large or larger. The real moments on plutonium, and their order, may be quite different, or they may vanish. With five 5f electrons plutonium's real moment is about 1 μB at most, and with six it is zero, so a larger spin here doesn't mean a larger real moment."], "caution": "Some of these results are doubtful; see the notes after them.", "structure": {"cell": {"a": 12.559, "b": 6.881, "c": 8.982, "beta": 93.04}, "sites": [["K", "2a", 0, 0, 0], ["K", "4i", 0.3301, 0, 0.7227], ["Cu", "4i", 0.3376, 0, 0.1391], ["Pu", "2c", 0, 0, 0.5], ["Cl", "2b", 0, 0.5, 0], ["Cl", "4e", 0.25, 0.25, 0], ["Cl", "4i", 0.1431, 0, 0.2979], ["Cl", "8j", 0.107, 0.2627, 0.6625]], "relaxed_in": "r²SCAN+U+rVV10 (U = 3 eV on Cu)", "starting_structure": "a calculated one from the Alexandria database"}, "values": {"magnetic_order": "ferromagnetic", "kind_of_order_is_decided_in_this_method": false, "net_moment_μB_per_formula_unit": 4.0, "magnetisation_T": 0.12, "site_moments_μB": {"Cu": -0.2, "Pu": 4.34, "Cl2": -0.06, "Cl4": -0.03}, "spin_polarisation_at_fermi_level_percent": 100, "whole_band_gap_of_the_insulating_spin_eV": 2.41, "with_spin_orbit": {"sizes_of_spin_moments_μB": {"Cu": 0.17, "Pu": 4.12}, "net_spin_moment_μB_per_formula_unit": 3.87}, "without_it_on_the_same_k_points": {"sizes_of_spin_moments_μB": {"Cu": 0.2, "Pu": 4.34}, "net_spin_moment_μB_per_formula_unit": 4.0}, "list_of_orders_from_another_structure_or_filling": [{"order": "parallel spins", "energy_meV_per_magnetic_atom": 0}, {"order": "spins opposed in 2/3 of the Pu–Pu pairs at 7.05 Å and all at 8.99 Å", "energy_meV_per_magnetic_atom": 3.8}, {"order": "spins opposed in 2/3 of the Pu–Pu pairs at 7.05 Å and none at 8.99 Å", "energy_meV_per_magnetic_atom": 12.9}, {"order": "spins opposed in none of the Pu–Pu pairs at 7.05 Å and all at 8.99 Å", "energy_meV_per_magnetic_atom": 17.0}]}, "ground_state": {"method": "r²SCAN+U+rVV10", "program": "dft", "energy_above_hull_meV_per_atom": 59}, "notes_on_the_results": {"notes": ["By their coarse meshes of k-points, the list's energies can be several meV off.", "The runs in the list of orders had another structure, spin state or filling of the orbitals than the ground state, so their energies don't measure the coupling of its spins.", "The crystal's relaxation began in space group P-3m1 with 15 atoms in the primitive cell, and didn't keep that symmetry.", "The magnetic order is undecided, since the lowest states are too close to rank with confidence. One of them has opposed spins and no net moment, and the values are for another. The pairs that Cl bridges at over 140° are Cu–Cl–Cu at 4.73 Å (180°) and 4.90 Å (180°), all parallel; and Cu–Cl–Pu at 5.08 Å (163°) and 5.47 Å (166°), all opposed.", "This is the lowest state found from 11 collinear starts. The list's distances and energies, per Pu, are from rougher runs with fewer k-points, on the structure to which parallel spins first relaxed. With the two compared states relaxed and with the full k-points, the best other state lies 3.4 meV per Pu higher. The list leaves out further states, from +18.8 up.", "Parallel spins gain 64 meV per Pu on leaving the crystal's symmetry, under which the electrons share a degenerate level's orbitals equally. That comes from filling some of those orbitals rather than others, together with the distortion, and mostly from the filling if the atoms hardly move.", "Spin–orbit coupling, which the search of orders leaves out, splits an f shell's levels by itself, so the real crystal may gain nothing by distorting.", "It is a half-metal, with its gap in the minority spin. r²SCAN puts the filled 5f levels of plutonium too high and the empty ones too low, which can close a gap, and then makes its magnetic order and spin polarisation unreliable.", "The crystal comes out as a metal with its U, which suits insulators: a U favours moments, and an order of charges or orbitals that would open a gap can be missed.", "Spin–orbit coupling takes the ground state's density of states at the Fermi level from 0.29 to 0.37 per eV per atom."]}}